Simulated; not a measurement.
{"material": "amorphous Hf₀.₈Ba₀.₂O₁.₈ on 4H-SiC", "family": "amorphous insulators on GaN and silicon carbide", "design": {"channel": "4H-SiC", "host": "Hf", "guest": "Ba", "share": 0.2, "nitrogen": 0}, "what": "one cell of amorphous Hf₀.₈Ba₀.₂O₁.₈", "formula": "Ba7Hf28O63", "method": "Quenched from the melt with the learned potential PET-MAD, which also gave the vibrations, and relaxed with its cell in r²SCAN (our DFT code). The gap with vibrations is from one snapshot, so its difference from the gap at rest is noisy. A gap is at Γ. It passes over one filled level for every 20 anions, and up to as many empty ones that are spread over fewer than ten atoms. The optical permittivity is from r²SCAN in VASP.", "check_against_measurements": {"summary": "Barriers for holes were compared with 18 photoemission values from three groups, mostly of simple oxides on GaN. A change of insulator within one group's values was 0.63 eV off, against 1.03 eV for predicting no change, but among the metal oxides alone it was hardly better than predicting no change. Barriers for electrons failed the same check (1.6 eV off, no better than no change), and oxynitrides, the interface's own dipole and the other properties are unchecked.", "properties": {"barrier for holes": {"bar": "missed, with an error in a change of 0.63 eV, where 0.5 was allowed and predicting no change gives 1.03", "least_change_taken_as_resolved": "0.65 eV"}}, "failed": {"barrier for electrons": "an error in a change of 1.63 eV, against a bar of 0.50 and 1.60 for predicting no change"}}, "known_limit": "Against 12 measured cases on GaN and SiC, ten of this method's conduction edges were within about 0.8 eV, as often high as low. MgO's was about 3 eV too low, and that of an oxide of Al and Ti 1.5 eV too high. So a change in the barrier for electrons between insulators was no better than predicting none.", "caveats": ["By our own rule, a cell is partly crystallised if its cations' strongest Bragg peak is over half a perfect crystal's. Glassy ones have 0.15 to 0.4 of it, and some lie between.", "The hybrid's gaps of these glasses can miss those of real films by about 2 eV either way. Silica's is 9.9 eV against a measured 8.9 (Afanas'ev and Stesmans, 2000), and MgO's barriers on GaN are 2.3 eV for holes and 0.1 for electrons, against a measured 1.2 and 2.8 (Supardan and colleagues, 2019)."], "quench_ps": 13.8, "partly_crystallised": false, "density_g_cm3": 7.664, "optical_permittivity_zz": 3.642, "gap_ev": {"r2scan": 4.28, "hse06": 5.276, "dielectric_dependent_pbe0": 6.249, "dielectric_dependent_pbe0_with_vibrations": 6.0}, "cations": {"Ba": {"anions_around": 5.429, "median_bond_angstrom": 2.702}, "Hf": {"anions_around": 6.036, "median_bond_angstrom": 2.094}}, "largest_force_left_ev_angstrom": 0.049, "structure_from_learned_potential": {"lattice_angstrom": [[11.465, 0.0, 0.0], [0.0, 11.465, 0.0], [0.0, 0.0, 11.465]], "sites_fractional": [["O", 0.646, 0.559, 0.0344], ["O", 0.0806, 0.6814, 0.3433], ["O", 0.548, 0.2258, 0.5391], ["O", 0.3008, 0.2137, 0.3461], ["Ba", 0.8916, 0.3267, 0.2079], ["Hf", 0.9219, 0.3376, 0.8149], ["O", 0.5402, 0.7499, 0.5457], ["Hf", 0.5855, 0.0724, 0.4871], ["Hf", 0.0781, 0.0352, 0.1462], ["O", 0.3913, 0.0965, 0.1184], ["O", 0.1827, 0.9012, 0.1023], ["Hf", 0.1357, 0.1695, 0.4083], ["O", 0.2607, 0.6565, 0.8185], ["O", 0.9965, 0.1213, 0.2786], ["O", 0.267, 0.4977, 0.3213], ["Ba", 0.3155, 0.0026, 0.6786], ["O", 0.4347, 0.567, 0.1186], ["O", 0.4109, 0.795, 0.7181], ["Hf", 0.3143, 0.2052, 0.9869], ["Hf", 0.2509, 0.4719, 0.8612], ["O", 0.6236, 0.8908, 0.3961], ["O", 0.7439, 0.8213, 0.6376], ["Hf", 0.4605, 0.9539, 0.9965], ["O", 0.7676, 0.0731, 0.4756], ["Hf", 0.591, 0.6407, 0.1876], ["Hf", 0.3682, 0.0632, 0.2911], ["Hf", 0.095, 0.4964, 0.3603], ["O", 0.9115, 0.5198, 0.3594], ["Ba", 0.4546, 0.3756, 0.3938], ["O", 0.6169, 0.7961, 0.1261], ["O", 0.2628, 0.4396, 0.6791], ["O", 0.3073, 0.3887, 0.0299], ["O", 0.546, 0.3661, 0.1863], ["Ba", 0.8054, 0.8553, 0.991], ["Hf", 0.4344, 0.6932, 0.855], ["Hf", 0.2582, 0.5281, 0.146], ["Hf", 0.715, 0.5444, 0.8568], ["O", 0.0814, 0.4204, 0.8187], ["Hf", 0.9057, 0.6888, 0.3022], ["O", 0.7238, 0.6661, 0.3112], ["O", 0.1993, 0.0101, 0.3072], ["Hf", 0.5876, 0.8422, 0.7048], ["Hf", 0.5119, 0.4337, 0.0158], ["Hf", 0.5852, 0.2003, 0.1335], ["Hf", 0.1761, 0.8145, 0.2742], ["O", 0.6325, 0.3966, 0.8822], ["O", 0.4894, 0.6612, 0.3292], ["O", 0.2747, 0.2735, 0.8287], ["O", 0.4261, 0.5161, 0.877], ["O", 0.7936, 0.9746, 0.2337], ["O", 0.0586, 0.5357, 0.5362], ["O", 0.6042, 0.665, 0.793], ["O", 0.9947, 0.0848, 0.4997], ["O", 0.7416, 0.2243, 0.1038], ["O", 0.0748, 0.4896, 0.1782], ["Hf", 0.1581, 0.2982, 0.6922], ["Ba", 0.5824, 0.2126, 0.7739], ["O", 0.9629, 0.0162, 0.0205], ["O", 0.2275, 0.7003, 0.1519], ["Hf", 0.6281, 0.94, 0.2259], ["O", 0.2783, 0.7963, 0.4179], ["O", 0.8983, 0.4225, 0.9688], ["O", 0.4202, 0.9982, 0.4535], ["O", 0.8657, 0.819, 0.4271], ["O", 0.8968, 0.6671, 0.1346], ["O", 0.4934, 0.2547, 0.9884], ["O", 0.0101, 0.8829, 0.263], ["O", 0.0459, 0.1878, 0.8006], ["O", 0.4391, 0.8989, 0.2403], ["O", 0.0281, 0.7421, 0.9491], ["O", 0.1695, 0.9139, 0.8515], ["O", 0.8323, 0.4665, 0.7299], ["O", 0.1649, 0.5678, 0.9893], ["O", 0.2038, 0.181, 0.5723], ["O", 0.5711, 0.8865, 0.8766], ["O", 0.8089, 0.2138, 0.7363], ["Hf", 0.8936, 0.4679, 0.5447], ["Hf", 0.8986, 0.9873, 0.3702], ["O", 0.3855, 0.0647, 0.8898], ["O", 0.3784, 0.7968, 0.9828], ["O", 0.9872, 0.3226, 0.6293], ["O", 0.5591, 0.0045, 0.6488], ["Hf", 0.1917, 0.7746, 0.9731], ["O", 0.5596, 0.1088, 0.2955], ["Hf", 0.4501, 0.813, 0.401], ["Hf", 0.0342, 0.0242, 0.8638], ["Hf", 0.8667, 0.1911, 0.5739], ["Ba", 0.9413, 0.7402, 0.7105], ["O", 0.0718, 0.3248, 0.387], ["O", 0.849, 0.6425, 0.8989], ["O", 0.915, 0.9388, 0.7903], ["O", 0.1613, 0.155, 0.0535], ["Ba", 0.2649, 0.6358, 0.5868], ["O", 0.8132, 0.3244, 0.4822], ["O", 0.6049, 0.0246, 0.0698], ["Hf", 0.9804, 0.5787, 0.0119], ["Hf", 0.7087, 0.7414, 0.4838], ["O", 0.7916, 0.6067, 0.5493]]}, "structure_after_r2scan": {"lattice_angstrom": [[11.793, 0.08, -0.171], [0.08, 11.481, -0.087], [-0.171, -0.087, 11.152]], "sites_fractional": [["O", 0.6472, 0.5516, 0.0368], ["O", 0.0758, 0.6843, 0.3525], ["O", 0.5563, 0.2208, 0.5557], ["O", 0.3025, 0.2146, 0.3623], ["Ba", 0.887, 0.3187, 0.1971], ["Hf", 0.929, 0.3426, 0.812], ["O", 0.5485, 0.7477, 0.5384], ["Hf", 0.5915, 0.0698, 0.4956], ["Hf", 0.0844, 0.0402, 0.1426], ["O", 0.3917, 0.1116, 0.1272], ["O", 0.1811, 0.901, 0.1013], ["Hf", 0.1361, 0.1652, 0.4086], ["O", 0.2571, 0.6605, 0.8167], ["O", 0.9991, 0.1269, 0.2734], ["O", 0.2699, 0.5016, 0.3273], ["Ba", 0.3218, 0.9994, 0.6806], ["O", 0.4351, 0.5766, 0.1035], ["O", 0.4091, 0.7817, 0.7055], ["Hf", 0.311, 0.2101, 0.9876], ["Hf", 0.2502, 0.4745, 0.8573], ["O", 0.6243, 0.8914, 0.3933], ["O", 0.7401, 0.805, 0.6532], ["Hf", 0.4441, 0.9503, 0.0131], ["O", 0.7671, 0.0719, 0.4763], ["Hf", 0.5921, 0.6429, 0.1843], ["Hf", 0.3683, 0.0685, 0.2994], ["Hf", 0.1007, 0.4917, 0.3557], ["O", 0.9196, 0.5012, 0.3494], ["Ba", 0.4551, 0.3732, 0.4128], ["O", 0.625, 0.7982, 0.1275], ["O", 0.2567, 0.4395, 0.6703], ["O", 0.3083, 0.3938, 0.0294], ["O", 0.5311, 0.3715, 0.1899], ["Ba", 0.8238, 0.8501, 0.0053], ["Hf", 0.4294, 0.6956, 0.8573], ["Hf", 0.269, 0.5334, 0.1478], ["Hf", 0.7144, 0.5418, 0.8582], ["O", 0.0815, 0.4273, 0.8151], ["Hf", 0.9004, 0.6726, 0.3212], ["O", 0.7205, 0.6581, 0.3126], ["O", 0.2037, 0.0146, 0.3094], ["Hf", 0.5825, 0.8282, 0.7089], ["Hf", 0.5104, 0.435, 0.0064], ["Hf", 0.5715, 0.2067, 0.1389], ["Hf", 0.1687, 0.8151, 0.2773], ["O", 0.6268, 0.3974, 0.8719], ["O", 0.4859, 0.6648, 0.3187], ["O", 0.2664, 0.2776, 0.8274], ["O", 0.421, 0.5167, 0.8676], ["O", 0.7908, 0.9855, 0.2239], ["O", 0.0587, 0.5297, 0.5352], ["O", 0.5997, 0.6587, 0.7987], ["O", 0.9922, 0.087, 0.4967], ["O", 0.7201, 0.2329, 0.0955], ["O", 0.0826, 0.4904, 0.1732], ["Hf", 0.1548, 0.3004, 0.6864], ["Ba", 0.6135, 0.186, 0.8052], ["O", 0.9699, 0.0219, 0.0126], ["O", 0.225, 0.7013, 0.1582], ["Hf", 0.6304, 0.9481, 0.222], ["O", 0.285, 0.8024, 0.4147], ["O", 0.9053, 0.4186, 0.9735], ["O", 0.4283, 0.9969, 0.4575], ["O", 0.8611, 0.8283, 0.4194], ["O", 0.905, 0.663, 0.1475], ["O", 0.4861, 0.2571, 0.9832], ["O", 0.0141, 0.8968, 0.2617], ["O", 0.0462, 0.1922, 0.8], ["O", 0.4432, 0.9073, 0.2278], ["O", 0.0245, 0.7392, 0.9567], ["O", 0.1569, 0.9053, 0.8388], ["O", 0.8333, 0.4717, 0.723], ["O", 0.1691, 0.5723, 0.9891], ["O", 0.1982, 0.1681, 0.5791], ["O", 0.5398, 0.8691, 0.8828], ["O", 0.818, 0.2176, 0.7386], ["Hf", 0.8996, 0.465, 0.5383], ["Hf", 0.9006, 0.991, 0.3619], ["O", 0.3681, 0.0588, 0.8999], ["O", 0.3635, 0.7959, 0.9868], ["O", 0.9861, 0.3216, 0.6243], ["O", 0.5688, 0.994, 0.6572], ["Hf", 0.1873, 0.7712, 0.9674], ["O", 0.5587, 0.1126, 0.3033], ["Hf", 0.4528, 0.8148, 0.3941], ["Hf", 0.0311, 0.0247, 0.8503], ["Hf", 0.8662, 0.1908, 0.5705], ["Ba", 0.9421, 0.7325, 0.7164], ["O", 0.0839, 0.3241, 0.3883], ["O", 0.8471, 0.6363, 0.9081], ["O", 0.9108, 0.9419, 0.7791], ["O", 0.167, 0.1625, 0.0614], ["Ba", 0.253, 0.6418, 0.5804], ["O", 0.8162, 0.3228, 0.4726], ["O", 0.5916, 0.0293, 0.0646], ["Hf", 0.9874, 0.5755, 0.0206], ["Hf", 0.7141, 0.752, 0.4838], ["O", 0.8273, 0.6241, 0.5224]]}, "run_times": ["r²SCAN and HSE06 on the channel's crystal in our DFT code (8 atoms): 8 s on 16 vCPUs (Intel Xeon).", "melt, quench and vibrations of the glass with PET-MAD, 6 runs (98 atoms): 853 to 956 s each on 4 vCPUs (Intel Xeon).", "r²SCAN relaxation of the glass in our DFT code, 6 runs (98 atoms): 169 to 1,075 s each on 16 vCPUs (AMD EPYC, Intel Xeon).", "levels of the glass in our DFT code, once with HSE06 and twice with dielectric-dependent PBE0, 6 runs (98 atoms): 490 to 875 s each on 16 vCPUs (AMD EPYC, Intel Xeon).", "melt and quench of the insulator on the channel with PET-MAD, 10 runs (278 atoms): 714 to 2,203 s each on 16 vCPUs (AMD EPYC, Intel Xeon).", "r²SCAN relaxation of the stack in our DFT code, 10 runs (374 atoms): 234 to 487 s each on 16 vCPUs (AMD EPYC, Intel Xeon)."]}